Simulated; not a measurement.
{"formula": "Nb2AlC", "space_group": "P6_3/mmc", "property": "vacancy", "of": {"defect": "Nb vacancy", "charge": 0}, "method": {"name": "r²SCAN supercell, relaxed in a fixed cell", "program": "dft", "known_error": "In 25 pure metals the vacancy's energy was 0.3 eV from the measured one on average and up to 1.1 eV off; no alloy or metallic compound was checked, and of magnetic compounds only two oxides, whose O vacancies were 0.3 and 0.9 eV too high."}, "notes": ["It is in a supercell of 72 atoms that repeats every 9.3 Å.", "In the compound the chemical potential of Nb is at most its element's, and wherever it is lower, the vacancy costs less by as much."], "structure": {"cell": {"a": 3.104, "c": 13.954}, "sites": [["Nb", "4f", "1/3", "2/3", 0.5894], ["Al", "2c", "1/3", "2/3", 0.25], ["C", "2a", 0, 0, 0]], "relaxed_in": "r²SCAN", "starting_structure": "a calculated one from the Materials Project"}, "values": {"formation_energy_with_its_atom_put_in_its_element_eV": 3.99, "the_same_with_no_atom_moved_eV": 4.4, "element_as": "bcc Nb (space group Im-3m)", "change_of_net_moment_muB": 0.0}, "ground_state": {"method": "r²SCAN", "program": "dft", "energy_above_hull_meV_per_atom": 1, "magnetic_order": "none"}, "notes_on_the_results": {"notes": ["Relaxing moves the nearest atoms: 3 C by 0.02 Å outwards on average.", "A learned potential (PET-OMat) gave DFT its first guess, and found no other low minimum by pushing the atoms around this vacancy."]}, "run_times": {"this_property": ["The learned potential PET-OMat, relaxations of a supercell with a vacancy (71 atoms, 1 defect position): 46 s on 16 vCPUs (AMD EPYC).", "r²SCAN relaxation in a fixed cell, 2 runs (18 k-points): 36 s (71 atoms, 5 steps) and 36 s (72 atoms, 4 steps) on 16 vCPUs (AMD EPYC).", "r²SCAN single point, 4 runs (71 atoms): from 30 s (18 k-points) to 2.1 min (245 k-points) on 16 vCPUs (AMD EPYC), summing to 4.5 min.", "r²SCAN single point, 2 runs (8 atoms): 4 s (162 k-points) and 12 s (2,205 k-points) on 4 vCPUs (AMD EPYC).", "Together these used 1.7 vCPU-hours.", "Its runs, timed or not, include those on the perfect crystal, but not any shared ones behind its element's energy."]}}